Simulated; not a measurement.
{"formula": "SrAl2Se4", "space_group": "Cccm", "property": "point defect", "of": {"defect": "interstitial H"}, "method": {"name": "DD-RSH-CAM supercell at one k-point, with the atoms held where r²SCAN+rVV10 left them after a search in PBEsol, and corrected for its size", "program": "VASP 6.6.1, with our DFT code for the band gap and the permittivities, and pydefect 0.10.1 for the correction", "known_error": "Hydrogen's levels were 0.13 eV from measured ones on average in eight semiconductors, though in wide gaps it came out deep where a shallow state is also seen."}, "notes": ["Charges from +1 to −1 were calculated, in a supercell of 56 atoms whose images lie 12.4 Å apart. There, at one mean-value k-point, away from Γ, VASP relaxed eleven defect structures with PBEsol, and then, with r²SCAN+rVV10, the best at each charge that the defect held. A relaxation stops, often at its first step in the second functional, once it is predicted to gain under 4 meV more in the first or 8 meV in the second, and that gain is counted. One that runs out of steps may have up to 50 meV left. The size correction (after Kumagai and Oba) uses a static permittivity of 7.9 to 9.6 by axis.", "VASP then ran DD-RSH-CAM on four of the defect's structures and on the perfect cell, with the atoms held. Those are the states that were stable in r²SCAN or might become so, and the hybrid hasn't tested any other charge. The valence-band top is the perfect cell's highest level, moved by r²SCAN's step from its k-point to the true top, and the gap of 4.8 eV is DD-RSH-CAM's by our DFT code. DD-RSH-CAM's share of exact exchange falls from 100% at short range to 20% at long range, which is the inverse of the crystal's electronic permittivity, and is half way between at 0.4 Å.", "Only its likeliest places were calculated, so a lower one may have been missed. Only the nearest neighbours are listed, so longer bonds may be left out.", "The remaining notes are on the crystal's structure and ground state.", "The gap in r²SCAN+rVV10 is typically 20 to 30% too narrow, by our tests."], "structure": {"cell": {"a": 6.204, "b": 10.927, "c": 10.959}, "sites": [["Sr", "4a", 0, 0, 0.25], ["Al", "8l", 0.001, 0.2591, 0], ["Se", "8k", 0.25, 0.25, 0.1672], ["Se", "8l", 0.2365, 0.9167, 0]], "relaxed_in": "r²SCAN+rVV10", "starting_structure": "a calculated one from the Materials Project"}, "values": {"host_band_gap_eV": 4.77, "stable_charges": [1, -1], "transition_levels": [{"charges": "+1/-1", "above_valence_band_eV": 2.52, "below_conduction_band_eV": 2.25}]}, "ground_state": {"method": "r²SCAN+rVV10", "program": "our DFT code", "energy_above_hull_meV_per_atom": 0, "magnetic_order": "none"}, "notes_on_the_results": {"notes": ["As the Fermi level rises through the gap, the defect's charge goes from +1 to −1. (+1/−1) lies 2.52 eV above the valence-band top and 2.25 eV below the conduction-band bottom. It takes more than one electron at once (negative U), and there the charge 0 lies 0.54 eV higher.", "Counting from the valence-band top, the study from r²SCAN+rVV10's energies, in HSE06's gap of 4.1 eV, has (+1/−1) at 2.03 eV. That puts (+1/−1) 2.07 eV below HSE06's conduction-band bottom.", "At a charge of +1, it has 1 Se at 1.49 Å. At a charge of −1, it has 1 Al at 1.64 Å."]}, "run_times": {"this_property": ["Our DFT code, r²SCAN DFPT permittivity and Born charges with their ground state (14 atoms, 32 k-points, further k-points of its own for the field's response): 18 s on 16 vCPUs (AMD EPYC).", "Our DFT code, RPA@r²SCAN dielectric matrix at one q-point with its ground state (14 atoms, 3 k-points, 1,549 empty bands, 150 eV screening cutoff): 77 s on 16 vCPUs (Intel Xeon).", "Our DFT code, DD-RSH-CAM single point (14 atoms, 18 k-points): 60 s on 16 vCPUs (Intel Xeon).", "Our DFT code, DD-RSH-CAM's screened stand-in single point with band energies (14 atoms, 18 k-points, bands at 5 k-points): 2.6 min on 16 vCPUs (Intel Xeon).", "Our DFT code, r²SCAN single point, 2 runs (14 atoms): 10 s (32 k-points) and 17 s (108 k-points) on 4 vCPUs (AMD EPYC).", "Our DFT code, r²SCAN single point with band energies (14 atoms, 32 k-points, bands at 57 k-points): 11 s on 16 vCPUs (AMD EPYC).", "Our DFT code, r²SCAN single point with band energies (14 atoms, 32 k-points, bands at 26 k-points): 15 s on 4 vCPUs (AMD EPYC).", "Our DFT code, HSE06 single point with band energies (14 atoms, 18 k-points, bands at 5 k-points): 47 s on 16 vCPUs (AMD EPYC).", "Our DFT code, r²SCAN single point with band energies (14 atoms, 75 k-points, bands at 4 k-points): 9 s on 4 vCPUs (AMD EPYC).", "Our DFT code, r²SCAN DFPT Γ-point phonons, permittivity and Born charges with their ground state (14 atoms, 32 k-points, further k-points of its own for the field's response): 22 s on 16 vCPUs (AMD EPYC).", "pydefect, finite-size charge corrections, 20 runs: 2 to 3 s each on 4 vCPUs (AMD EPYC), summing to 46 s.", "Its runs, timed or not, include those on the perfect crystal, and the semilocal search for the defect's structures."]}}